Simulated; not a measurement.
{"formula": "LiInTe2", "space_group": "I-42d", "property": "the band gap in the modified Becke–Johnson potential, a semilocal stand-in for a hybrid", "method": {"name": "the mBJ potential, starting from the crystal as relaxed in r²SCAN+rVV10", "program": "VASP 6.6.1", "run_in": "mBJ", "in_general": "Tran and Blaha's potential (2009) is made for gaps. It is self-consistent on the ground state's structure and magnetic order, without spin–orbit coupling. In our tests against measured gaps, it erred by 0.2 eV without bias for 29 common s–p semiconductors, where r²SCAN was 0.55 too low. mBJ averaged 0.7 too low for wide-gap insulators, 0.4 for empty d shells and 1.3 for copper(I). Open d shells can be far off. VASP gives the potential and its levels, and our own scripts find the band edges.", "caveats": ["The authors of mBJ fitted its two parameters to the measured band gaps of 23 solids, and this crystal may have been among them."]}, "values": {"band_gap_in_mBJ_in_eV": 2.21, "excess_of_the_least_direct_gap_over_the_band_gap_in_mBJ_in_eV": 0}, "structure": {"cell": {"a": 6.441, "c": 12.598}, "sites": [["Li", "4a", 0, 0, 0], ["In", "4b", 0, 0, 0.5], ["Te", "8d", 0.2422, 0.25, 0.125]], "relaxed_in": "r²SCAN+rVV10", "starting_structure": "a calculated one from the Materials Project"}, "notes_on_the_results": {"notes": ["Band gap in mBJ, by VASP, on the structure that r²SCAN+rVV10 gave: 2.21 eV, direct, at Γ.", "The potential's strength c, which follows from the cell's mean of |∇ρ|/ρ, is 1.22. Becke and Johnson's own potential has c = 1.", "Band gap in r²SCAN+rVV10 itself, by our DFT code in the ground state: 1.93 eV, direct, at Γ."]}, "run_times": {"this_calculation": ["VASP, mBJ ground state and band-edge search (8 atoms, 32 k-points): 84 s on 16 vCPUs (AMD EPYC)."]}}